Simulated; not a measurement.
{"formula": "Zr4FeSi", "space_group": "P4/mcc", "property": "orbital make-up of the electronic states", "method": {"name": "r²SCAN, with Löwdin's projections of the states", "program": "our DFT code", "known_error": "In our tests on 61 crystals, our DFT code and VASP agreed within 0.05 eV on a centre and 1 point on a share nine times in ten, but another choice of orbitals often changes a share by 10 to 60% of itself, and typically moves a centre by 0.1 eV, or by 0.3 for an early metal's d and 0.7 for a metal's p."}, "notes": ["Our DFT code projects the states on free atoms' orbitals, made orthogonal by Löwdin's method, and our own script averages over energy, so counts and shares are approximate.", "A shell's centre is the mean energy of the middle 80% of its filled states, over all its element's atoms, and its marks are the means around their 10% and 90% points. Its count includes its share of the bonds, so a formally empty shell has one too.", "Energies are from the Fermi level, and states are counted down to −12 eV, or −17 for Zr 4d and Si 3p. A shell may have gaps between its marks, so its centre is a mean and needn't be a level. Weight in a distant band can pull a mark far out, and the centre too.", "Densities of states are of both spins, and are converged to about 5%, except beside narrow peaks and in dips. Those at the Fermi level are averaged over about 0.1 eV, so beside a steep edge they take in its tail.", "The rest of the states lies in shells that aren't named, such as most elements' outer s, or in no orbital, as between the atoms. Most metals' empty p shells aren't projected on, so their neighbours' counts and shares take in part of that weight.", "The remaining notes are on the crystal's structure and ground state.", "r²SCAN puts the magnetic metals Cr, Fe and Co too low in energy beside many of their compounds, so one that has been made can seem unstable, most of all where that element is among its competing phases.", "r²SCAN can give a metal moments that are too large, or that the real one lacks, and can choose the wrong order."], "values": {"filled_shells": {"Zr 4d": {"electrons_per_atom": 3.1, "centre_eV": -1.51, "lower_mark_eV": -3.7, "upper_mark_eV": -0.3}, "Fe 3d": {"electrons_per_atom": 6.7, "centre_eV": -2.44, "lower_mark_eV": -3.6, "upper_mark_eV": -0.8}, "Si 3p": {"electrons_per_atom": 3.0, "centre_eV": -2.97, "lower_mark_eV": -6.1, "upper_mark_eV": -1.1}}, "states_at_the_fermi_level_per_eV_per_atom": 0.58, "mean_states_per_eV_per_atom_in_ranges_from_the_fermi_level": {"−1.5 to 0 eV": 1.1, "−0.3 to 0 eV": 0.76, "0 to 0.3 eV": 0.71, "0 to 1.5 eV": 0.89}, "shares_at_the_fermi_level_percent": {"Zr 4d": 67, "Fe 3d": 15, "Si 3p": 4, "the rest": 14}, "states_at_the_fermi_level_per_eV_per_atom_of_its_element": {"Zr 4d": 0.58, "Fe 3d": 0.53, "Si 3p": 0.13}}, "structure": {"cell": {"a": 6.635, "c": 5.268}, "sites": [["Zr", "8m", 0.1588, 0.3376, 0], ["Fe", "2a", 0, 0, 0.25], ["Si", "2c", 0.5, 0.5, 0.25]], "relaxed_in": "r²SCAN", "starting_structure": "a calculated one from the Alexandria database"}, "ground_state": {"method": "r²SCAN", "program": "our DFT code", "energy_above_hull_meV_per_atom": 78, "magnetic_order": "ferromagnetic"}, "notes_on_the_results": {"notes": ["Within 1.5 eV of the Fermi level the density of states, per eV and atom and averaged over about 0.1 eV, is highest (1.45) at −0.60 eV. It stays above half of that from −2.03 to −0.12 eV, which reaches beyond those 1.5 eV. Within 1.5 eV of the Fermi level it is lowest (0.58) at the Fermi level."]}, "run_times": {"this_property": ["Our DFT code, r²SCAN single point with density of states (12 atoms, 252 k-points, 1,300-point k-mesh for the density of states, spin-polarised): 54 s on 16 vCPUs (AMD EPYC)."]}}